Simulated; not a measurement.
{"formula": "MgBeTe2", "space_group": "P-4m2", "property": "piezoelectric response", "method": {"name": "r²SCAN+rVV10, from the Berry phases and stresses of strained cells, the Born charges and the vibrations at Γ, at 0 K, with the response to a field in r²SCAN", "program": "dft", "known_error": "In our tests of r²SCAN on three crystals like wurtzite, d₃₃ was 2 to 20% from the measured one, and a soft crystal's coefficients, or those whose electrons' and atoms' parts largely cancel, can be much further off."}, "notes": ["The coefficients are the independent ones of one domain, in Voigt's notation, with x along a and y in the plane of a and b. e is for a held strain, and d for a free crystal. Both change sign in the inverted crystal.", "The values leave out spin–orbit coupling.", "The remaining notes are on the crystal's structure and ground state.", "The gap in r²SCAN+rVV10 is typically 20 to 30% too narrow, by our tests.", "With spin–orbit coupling a gap in r²SCAN+rVV10 is usually too narrow, so it needn't be nearer the real one than the gap without."], "caution": "Some of these results are doubtful; see the notes after them.", "structure": {"cell": {"a": 4.203, "c": 6.247}, "sites": [["Mg", "1a", 0, 0, 0], ["Be", "1c", 0.5, 0.5, 0.5], ["Te", "2g", 0, 0.5, 0.2847]], "relaxed_in": "r²SCAN+rVV10", "starting_structure": "a calculated one from the Alexandria database"}, "values": {"largest_longitudinal_e_C_per_m2": 0.03, "largest_longitudinal_d_pC_per_N": 0.8, "largest_shear_d_pC_per_N": 2.9, "size_of_hydrostatic_d_pC_per_N": 0.0, "largest_longitudinal_g_mV_m_per_N": 10.8, "largest_thickness_coupling_k2_percent": 0.0, "largest_shear_thickness_coupling_k2_percent": 0.3, "largest_clamped_film_e31f_C_per_m2": 0.08, "largest_harvesting_figure_GPa": 0.09, "e_C_per_m2": {"e15": -0.07, "e31": 0.05}, "d_pC_per_N": {"d15": -2.9, "d31": 0.8}, "elastic_constants_GPa": {"C11": 83.6, "C12": 19.0, "C13": 37.5, "C33": 79.8, "C44": 24.8, "C66": 12.9}}, "ground_state": {"method": "r²SCAN+rVV10", "program": "dft", "energy_above_hull_meV_per_atom": 69, "magnetic_order": "none"}, "notes_on_the_results": {"notes": ["The longitudinal e is largest in size along (x, y, z) = (0.82, 0.00, 0.58), at −0.03 C/m². Of that, +0.58 comes from the electrons with the atoms held, and −0.61 from the atoms' shifts.", "A plate's most nearly longitudinal thickness vibration has a coupling k² of under 0.1%, however the plate is cut. A shear thickness vibration's k² is up to 0.3%, with the normal along a. Its motion is along (x, y, z) = (0.00, 0.00, 1.00), with an e of 0.07 C/m² in size and a stiffness at zero field of 24.8 GPa. The static permittivity along that normal is 8.3.", "In a film that its substrate holds in the plane, the transverse coefficient e₃₁,f, which is the charge on its faces for a stretch in the plane, is up to 0.08 C/m² in size, with the film's normal along (x, y, z) = (0.70, 0.00, 0.71). With that normal, e₃₁,f is +0.08 C/m² for a stretch along (x, y, z) = (0.71, 0.00, −0.70), against −0.02 for one across that. Of the +0.08, −0.40 comes from the electrons with the atoms held, and +0.48 from the atoms' shifts. The harvesting figure e₃₁,f²/ε is up to 0.09 GPa, with the normal along (x, y, z) = (0.70, 0.00, 0.72), where the film's relative permittivity is 8.1.", "In size, the largest longitudinal d is 0.8 pC/N, along (x, y, z) = (0.82, 0.00, 0.58). The largest voltage coefficient g of a plate with electrodes on its faces, which is d over the free crystal's permittivity, both along its normal, is 10.8 mV m/N, along (x, y, z) = (0.81, 0.00, 0.58). The largest shear coefficient of any cut is 2.9 pC/N in size, with the field along a, and the shear in a plane that contains the field. The crystal isn't polar, so an equal pressure on all sides gives no polarisation.", "No total e here reaches 0.1 C/m², and two programs' values can differ by 0.02 C/m², so e and the figures that follow from it are rough."]}, "run_times": {"this_property": ["r²SCAN+rVV10 finite-difference Γ-point phonons with their ground state (4 atoms, 150 k-points): 14 s on 16 vCPUs (AMD EPYC).", "r²SCAN DFPT permittivity and Born charges with their ground state (4 atoms, 150 k-points, further k-points of its own for the field's response): 26 s on 4 vCPUs (AMD EPYC).", "r²SCAN+rVV10 single point with Berry-phase polarisation, 5 runs (4 atoms, 144 k-points): 9 to 11 s each on 4 vCPUs (AMD EPYC), summing to 48 s.", "Together these used 8.7 vCPU-minutes."]}}